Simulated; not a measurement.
{"formula": "PdV4S8", "space_group": "I-4m2", "property": "band gap", "method": {"name": "HSE06, without phonons or spin–orbit coupling", "program": "dft", "known_error": "In our tests HSE06 left no gap in two magnets that are measured to have one of about 1 eV or more."}, "notes": ["The calculation keeps the crystal's symmetry, so it could miss a gap that needs orbitals or charges to order, or atoms to pair.", "The remaining notes are on the crystal's structure and ground state.", "Without a U, r²SCAN can turn an insulating sulfide or selenide with moments into a metal, as r²SCAN did GaV₄S₈ in our tests, though most such metals had no gap in HSE06 either.", "r²SCAN can give a metal moments that are too large, or that the real one lacks, and can choose the wrong order."], "caution": "The crystal's structure or ground state is in some doubt; see the notes after the results.", "values": {"band_gap_eV": 0.0}, "structure": {"cell": {"a": 7.142, "c": 9.005}, "sites": [["Pd", "2a", 0, 0, 0], ["V", "8i", 0.2199, 0, 0.3838], ["S", "8i", 0.238, 0, 0.6404], ["S", "8i", 0.2911, 0, 0.1153]], "relaxed_in": "r²SCAN", "starting_structure": "a calculated one from the Alexandria database"}, "ground_state": {"method": "r²SCAN", "program": "dft", "energy_above_hull_meV_per_atom": 61, "band_gap_eV": 0.0, "magnetic_order": "antiferromagnetic"}, "notes_on_the_results": {"notes": ["The remaining notes are on the crystal's structure and ground state.", "The crystal's relaxation began in space group F-43m with 13 atoms in the primitive cell, and didn't keep that symmetry.", "Another structure of this formula, one built by analogy in space group P-1, lies 30 meV per atom below the crystal.", "Against the structure on which the magnetic orders were first compared, the lowest one's relaxation strains the crystal by up to 8.1% and shifts atoms by up to 0.24 Å."]}, "run_times": {"this_property": ["HSE06 single point with band energies (26 atoms, 32 k-points, bands at 3 k-points, spin-polarised): 3.1 min on 16 vCPUs (Intel Xeon).", "HSE06 single point with band energies (26 atoms, 32 k-points, bands at 3 k-points, spin-polarised): 2.4 min on 32 vCPUs (Intel Xeon).", "PBEsol+U single point, 3 runs (26 atoms, 8 k-points, spin-polarised): 29 to 33 s each on 4 vCPUs (Intel Xeon), summing to 92 s.", "PBEsol+U search for the lowest filling of the orbitals (26 atoms, 8 k-points, spin-polarised, light settings): 7.8 min on 4 vCPUs (Intel Xeon).", "PBEsol+U single point, 3 runs (26 atoms, 8 k-points, spin-polarised): 11 to 31 s each on 4 vCPUs (Intel Xeon), summing to 71 s.", "Together these used 2.8 vCPU-hours."]}}